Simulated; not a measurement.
{"series": "Ions by the loss of OH2 from BClₙ(OH2), in the gas", "what_changes": "the number of Cl ligands, n", "about": "These values are gathered from the members' own records, and the series may have further members that aren't given here. A pair of members is compared in the methods that have both. The methods disagree on it if two put it in opposite orders, each by more than any stated margin, and it's otherwise too close to tell if one is within that margin. Signs are counted likewise. A percentage is null where the mean size is within the margin. Agreement between methods doesn't show that they're right.", "quantities": [{"quantity": "the threshold at 0 K of dissociative ionisation, in eV", "methods_and_checks": ["A threshold is the least energy that an electron has to bring for the parts at rest, with no barrier or resonance calculated, and a negative one means that the step gives out energy. Single points in PySCF, in a triple-zeta basis with diffuse functions (quadruple zeta for CCSD(T)), on ωB97X-D3(BJ) structures, with a shared spin–orbit shift and, unless the value is vertical, zero-point energy. A member may never have been made. Each ion has the lowest form that any start reached. Other isomers weren't searched for, and may lie lower. The check that follows covers only the members that are marked as within it. On 16 measured thresholds of dissociative ionisation (of halomethanes, three hydrides and three carbonyls), ωB97M-V is off by a mean of 0.25 eV (2.1%), which passes the limit of 3% that was set beforehand, as do its trends."], "members": [{"member": "e⁻ + B(OH2) → B⁺ + H2O + 2 e⁻", "ωB97M-V": 8.48, "PBE0-D3(BJ)": 9.0, "r²SCAN-D4": 9.14, "B2GP-PLYP-D3(BJ)": 8.63, "CCSD(T)": 8.36}, {"member": "e⁻ + BCl(OH2) → BCl⁺ + H2O + 2 e⁻", "note": "BCl(OH2) has its OH2 only loosely held, 2.4 Å from B at the nearest, with no true bond.", "ωB97M-V": 10.04, "PBE0-D3(BJ)": 9.84, "r²SCAN-D4": 9.66, "B2GP-PLYP-D3(BJ)": 9.85, "CCSD(T)": 10.08}, {"member": "e⁻ + BCl2(OH2) → BCl2⁺ + H2O + 2 e⁻", "ωB97M-V": 7.53, "PBE0-D3(BJ)": 7.82, "r²SCAN-D4": 7.84, "B2GP-PLYP-D3(BJ)": 7.57, "CCSD(T)": 7.64}, {"member": "e⁻ + BCl3(OH2) → BCl3⁺ + H2O + 2 e⁻", "ωB97M-V": 11.65, "PBE0-D3(BJ)": 11.46, "r²SCAN-D4": 11.34, "B2GP-PLYP-D3(BJ)": 11.57, "CCSD(T)": 11.74}], "agreement": {"margin": 0.05, "all methods": {"on_each_member's_sign": {"agree": 4, "disagree": 0}, "on_each_pair's_order": {"agree": 6, "disagree": 0}}, "PBE0-D3(BJ) against ωB97M-V": {"on_each_member's_sign": {"agree": 4, "disagree": 0}, "on_each_pair's_order": {"agree": 6, "disagree": 0}, "mean_difference": 0.105, "mean_absolute_difference_as_percent_of_the_mean_size": 3.2, "mean_absolute_difference_in_changes_between_members_as_percent_of_their_mean_size": 19.0}, "r²SCAN-D4 against ωB97M-V": {"on_each_member's_sign": {"agree": 4, "disagree": 0}, "on_each_pair's_order": {"agree": 6, "disagree": 0}, "mean_difference": 0.07, "mean_absolute_difference_as_percent_of_the_mean_size": 4.4, "mean_absolute_difference_in_changes_between_members_as_percent_of_their_mean_size": 26.9}, "B2GP-PLYP-D3(BJ) against ωB97M-V": {"on_each_member's_sign": {"agree": 4, "disagree": 0}, "on_each_pair's_order": {"agree": 6, "disagree": 0}, "mean_difference": -0.02, "mean_absolute_difference_as_percent_of_the_mean_size": 1.2, "mean_absolute_difference_in_changes_between_members_as_percent_of_their_mean_size": 8.2}, "CCSD(T) against ωB97M-V": {"on_each_member's_sign": {"agree": 4, "disagree": 0}, "on_each_pair's_order": {"agree": 6, "disagree": 0}, "mean_difference": 0.03, "mean_absolute_difference_as_percent_of_the_mean_size": 1.0, "mean_absolute_difference_in_changes_between_members_as_percent_of_their_mean_size": 5.3}}}, {"quantity": "the threshold at 0 K of dissociative attachment, with the electron on what remains, in eV", "methods_and_checks": ["A threshold is the least energy that an electron has to bring for the parts at rest, with no barrier or resonance calculated, and a negative one means that the step gives out energy. Single points in PySCF, in a triple-zeta basis with diffuse functions (quadruple zeta for CCSD(T)), on ωB97X-D3(BJ) structures, with a shared spin–orbit shift and, unless the value is vertical, zero-point energy. A member may never have been made. Each ion has the lowest form that any start reached. Other isomers weren't searched for, and may lie lower. Thresholds of attachment aren't checked against measurements."], "members": [{"member": "e⁻ + B(OH2) → B⁻ + H2O", "ωB97M-V": -0.09, "PBE0-D3(BJ)": -0.11, "r²SCAN-D4": -0.2, "B2GP-PLYP-D3(BJ)": -0.05, "CCSD(T)": -0.12}, {"member": "e⁻ + BCl(OH2) → BCl⁻ + H2O", "note": "BCl(OH2) has its OH2 only loosely held, 2.4 Å from B at the nearest, with no true bond.", "ωB97M-V": 0.23, "PBE0-D3(BJ)": 0.02, "r²SCAN-D4": -0.08, "B2GP-PLYP-D3(BJ)": 0.18, "CCSD(T)": 0.22}, {"member": "e⁻ + BCl2(OH2) → BCl2⁻ + H2O", "ωB97M-V": -1.1, "PBE0-D3(BJ)": -0.79, "r²SCAN-D4": -0.73, "B2GP-PLYP-D3(BJ)": -0.95, "CCSD(T)": -1.14}, {"member": "e⁻ + BCl3(OH2) → BCl3⁻ + H2O", "ωB97M-V": -0.17, "PBE0-D3(BJ)": -0.36, "r²SCAN-D4": -0.45, "B2GP-PLYP-D3(BJ)": -0.3, "CCSD(T)": -0.31}], "agreement": {"margin": 0.05, "all methods": {"on_each_member's_sign": {"agree": 2, "disagree": 1, "too_close_to_tell": 1}, "on_each_pair's_order": {"agree": 6, "disagree": 0}}, "PBE0-D3(BJ) against ωB97M-V": {"on_each_member's_sign": {"agree": 3, "disagree": 0, "too_close_to_tell": 1}, "on_each_pair's_order": {"agree": 6, "disagree": 0}, "mean_difference": -0.0275, "mean_absolute_difference_as_percent_of_the_mean_size": 45.9, "mean_absolute_difference_in_changes_between_members_as_percent_of_their_mean_size": 42.5}, "r²SCAN-D4 against ωB97M-V": {"on_each_member's_sign": {"agree": 3, "disagree": 1}, "on_each_pair's_order": {"agree": 6, "disagree": 0}, "mean_difference": -0.0825, "mean_absolute_difference_as_percent_of_the_mean_size": 67.3, "mean_absolute_difference_in_changes_between_members_as_percent_of_their_mean_size": 54.3}, "B2GP-PLYP-D3(BJ) against ωB97M-V": {"on_each_member's_sign": {"agree": 3, "disagree": 0, "too_close_to_tell": 1}, "on_each_pair's_order": {"agree": 6, "disagree": 0}, "mean_difference": 0.0025, "mean_absolute_difference_as_percent_of_the_mean_size": 23.3, "mean_absolute_difference_in_changes_between_members_as_percent_of_their_mean_size": 22.9}, "CCSD(T) against ωB97M-V": {"on_each_member's_sign": {"agree": 4, "disagree": 0}, "on_each_pair's_order": {"agree": 6, "disagree": 0}, "mean_difference": -0.055, "mean_absolute_difference_as_percent_of_the_mean_size": 13.8, "mean_absolute_difference_in_changes_between_members_as_percent_of_their_mean_size": 9.8}}}]}